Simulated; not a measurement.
{"material": "Mo₃Si on H-terminated diamond(001)", "family": "contacts to diamond", "design": {"semiconductor": "diamond", "face": "(001)", "contact": "Mo3Si", "termination": "H"}, "name": "Mo₃Si on H-terminated diamond(001)", "semiconductor": "diamond", "semiconductor_face": "(001)", "contact": "Mo3Si", "contact_structure": "A15", "contact_space_group": "Pm-3n", "spin": "none, so any magnetic order is left out", "terminating_element": "H", "segregated_element": null, "method": "Periodic cells of alternating semiconductor and contact, each with two interfaces and its own orientation of the contact, which takes the strain. The learned potential PET-MAD chose each cell's endings and arrangement. Our DFT code then relaxed all but the semiconductor's middle in r²SCAN (PAW, 480 eV). A barrier joins r²SCAN's Fermi level to the bulk's HSE06 band edges through the electrostatic potential in that middle, with spin–orbit coupling in the valence edge. It and the interface energy are means of the cell's two interfaces. The interface energy is against the bulk semiconductor and the strained contact, whose strain energy is the learned potential's, at the chemical potentials given, which are in the middle of any range that is left free, and against the pure element for any added atoms. That with no reservoir has each cell at the potentials that favour it least, of those that the two crystals allow. A relaxation has settled once its forces are under 0.12 eV/Å and the next step promises under 0.03 eV, or once they are under 0.35 eV/Å and two steps have gained under 0.03 eV.", "check_against_measurements": {"summary": "This method failed its comparison with measurements on such contacts. Against published hole barriers of 38 contacts on bare or terminated diamond, it was 0.62 eV off (root mean square), and 0.31 eV too high on average. The difference between two contacts or terminations was 0.66 eV off, which ties with the 0.67 eV of predicting none. Compounds and interface energies are unchecked. That comparison came before terminated faces were made to keep their order, and a rerun of most of those cases was no better. The calculated gap is 5.30 eV, against a measured 5.47 (as quoted by Baumann and Nemanich, Journal of Applied Physics 83, 2072, 1998). So these values are this method's, and aren't known to be a real contact's.", "properties": {}}, "notes": ["with one cell, the barrier is that of the arrangement found, and another search could give a different one", "every interface is clean and at 0 K; the search lets the outer 3 to 4 Å of each crystal mix, which for a reactive metal can take up most or all of the contact, as that may be only 11 Å thick", "the search is short and can miss the lowest arrangement, and the barriers have no image lowering or band bending", "the k-mesh is shifted to leave out the zone's centre, so states at a band's very edge aren't sampled; a negative barrier means that the Fermi level lies in the band, and its size is rough", "VASP supplied the band edges' small steps from the k-mesh to the true extrema, and the spin–orbit shift", "each face has one terminating atom for each of its outer atoms, and the search favoured arrangements that keep that layer on it under the contact"], "caution": "Some of these results are doubtful; see the notes after them.", "electron_barrier_eV": 4.91, "hole_barrier_eV": 0.39, "hse06_band_gap_eV": 5.3, "interface_energy_J_per_m2": 2.51, "interface_energy_with_no_reservoir_J_per_m2": 2.58, "values_are": "means over the cells", "cells_without_a_result": 0, "barrier_standard_error_eV": 0.14, "barrier_standard_error_is": "from the 0.14 eV by which such a contact's cells usually scatter", "chemical_potentials_against_the_elements_eV": {"C": 0.0, "Mo": -0.22, "Si": -0.66}, "cells": [{"contact_face": "(100)", "contact_strains_percent": [3.1, 3.1], "area_angstrom2": 25.4, "formula": "C80H8Mo20Si7", "electron_barrier_eV": 4.91, "hole_barrier_eV": 0.39, "interface_energy_J_per_m2": 2.51, "k_mesh": [6, 6, 1], "largest_force_eV_per_angstrom": 0.116, "relaxation_settled": true, "thickest_mixed_layer_angstrom": 0.0, "contact_atoms": 27, "contact_atoms_over_3.6_angstrom_from_the_semiconductors": 27, "structure_from_the_learned_potential": {"lattice_angstrom": [[5.035, 0.0, 0.0], [0.0, 5.035, 0.0], [-1.225, -0.117, 38.733]], "species": ["Mo", "Mo", "Mo", "Si", "H", "H", "H", "H", "C", "C", "C", "C", "C", "C", "C", "C", "C", "C", "C", "C", "C", "C", "C", "C", "C", "C", "C", "C", "C", "C", "C", "C", "C", "C", "C", "C", "C", "C", "C", "C", "C", "C", "C", "C", "C", "C", "C", "C", "C", "C", "C", "C", "C", "C", "C", "C", "C", "C", "C", "C", "C", "C", "C", "C", "C", "C", "C", "C", "C", "C", "C", "C", "C", "C", "C", "C", "C", "C", "C", "C", "C", "C", "C", "C", "C", "C", "C", "C", "H", "H", "H", "H", "Si", "Mo", "Mo", "Mo", "Si", "Mo", "Mo", "Mo", "Si", "Mo", "Mo", "Mo", "Mo", "Mo", "Si", "Mo", "Si", "Mo", "Mo", "Mo", "Mo", "Mo", "Si"], "cartesian_positions_angstrom": [[4.986, 1.362, -13.652], [1.279, 3.877, -12.86], [3.654, 3.878, -12.862], [2.466, 1.36, -12.714], [1.235, 3.771, -9.838], [1.239, 1.258, -9.831], [3.794, 1.252, -9.832], [3.794, 3.777, -9.835], [0.807, 1.259, -8.828], [4.225, 1.252, -8.829], [0.808, 3.773, -8.827], [4.226, 3.773, -8.825], [3.868, -0.006, -8.016], [1.163, 2.515, -8.015], [1.163, -0.0, -8.02], [3.875, 2.512, -8.016], [2.515, 5.036, -7.21], [2.518, 2.518, -7.207], [5.034, 5.034, -7.031], [0.002, 2.516, -7.026], [2.518, 1.258, -6.281], [2.521, 3.778, -6.281], [0.002, 1.255, -6.175], [0.0, 3.776, -6.174], [3.763, 1.256, -5.342], [3.765, 3.773, -5.337], [1.274, 1.256, -5.337], [1.275, 3.775, -5.339], [3.761, 2.512, -4.45], [1.274, 5.033, -4.45], [3.762, 5.034, -4.45], [1.275, 2.517, -4.45], [2.518, 2.518, -3.561], [2.518, 0.0, -3.561], [0.0, 2.518, -3.561], [0.0, 0.0, -3.561], [2.518, 3.777, -2.67], [2.518, 1.259, -2.67], [0.0, 3.777, -2.67], [0.0, 1.259, -2.67], [3.777, 1.259, -1.78], [3.777, 3.777, -1.78], [1.259, 1.259, -1.78], [1.259, 3.777, -1.78], [3.777, 2.518, -0.89], [3.777, 5.036, -0.89], [1.259, 2.518, -0.89], [1.259, 5.036, -0.89], [0.0, 0.0, 0.0], [0.0, 2.518, 0.0], [2.518, 0.0, 0.0], [2.518, 2.518, 0.0], [0.0, 1.259, 0.89], [0.0, 3.777, 0.89], [2.518, 1.259, 0.89], [2.518, 3.777, 0.89], [1.259, 3.777, 1.78], [1.259, 1.259, 1.78], [3.777, 3.777, 1.78], [3.777, 1.259, 1.78], [1.259, 0.0, 2.67], [1.259, 2.518, 2.67], [3.777, 0.0, 2.67], [3.777, 2.518, 2.67], [2.518, 2.518, 3.561], [2.518, 0.0, 3.561], [5.036, 2.518, 3.561], [5.036, 0.0, 3.561], [0.008, 3.777, 4.452], [0.006, 1.258, 4.451], [2.507, 1.26, 4.451], [2.508, 3.777, 4.449], [3.775, 3.776, 5.292], [3.774, 1.257, 5.294], [1.256, 1.256, 5.388], [1.26, 3.771, 5.39], [3.776, 2.517, 6.145], [3.777, 5.034, 6.144], [1.258, 2.515, 6.316], [1.257, -0.004, 6.314], [2.611, 2.51, 7.131], [4.941, 2.514, 7.131], [2.609, -0.006, 7.128], [4.94, -0.002, 7.13], [2.966, 3.772, 7.938], [2.964, 1.254, 7.939], [4.584, 3.77, 7.936], [4.582, 1.254, 7.941], [2.532, 1.252, 8.942], [5.008, 1.253, 8.946], [5.016, 3.774, 8.947], [2.536, 3.774, 8.95], [1.24, 1.248, 11.761], [0.054, 3.76, 11.902], [2.432, 3.768, 11.903], [3.759, 1.249, 12.704], [3.76, 3.768, 14.113], [1.242, 2.5, 14.132], [1.242, -0.002, 14.133], [3.76, 1.248, 15.2], [1.243, 1.25, 16.506], [2.502, 3.764, 16.488], [5.013, 3.764, 16.488], [3.762, 1.247, 17.684], [1.241, 2.505, 18.889], [1.241, -0.012, 18.889], [3.76, 3.767, 18.89], [3.76, 1.247, 20.096], [1.242, 1.249, 21.271], [2.502, 3.762, 21.291], [5.012, 3.763, 21.291], [3.76, 1.247, 22.579], [1.24, 2.496, 23.645], [1.242, -0.006, 23.644], [3.759, 3.765, 23.664]]}, "structure_relaxed_in_r2scan": {"lattice_angstrom": [[5.035, 0.0, 0.0], [0.0, 5.035, 0.0], [-1.243, -0.106, 38.589]], "species": ["Mo", "Mo", "Mo", "Si", "H", "H", "H", "H", "C", "C", "C", "C", "C", "C", "C", "C", "C", "C", "C", "C", "C", "C", "C", "C", "C", "C", "C", "C", "C", "C", "C", "C", "C", "C", "C", "C", "C", "C", "C", "C", "C", "C", "C", "C", "C", "C", "C", "C", "C", "C", "C", "C", "C", "C", "C", "C", "C", "C", "C", "C", "C", "C", "C", "C", "C", "C", "C", "C", "C", "C", "C", "C", "C", "C", "C", "C", "C", "C", "C", "C", "C", "C", "C", "C", "C", "C", "C", "C", "H", "H", "H", "H", "Si", "Mo", "Mo", "Mo", "Si", "Mo", "Mo", "Mo", "Si", "Mo", "Mo", "Mo", "Mo", "Mo", "Si", "Mo", "Si", "Mo", "Mo", "Mo", "Mo", "Mo", "Si"], "cartesian_positions_angstrom": [[5.004, 1.352, -13.532], [1.272, 3.87, -12.742], [3.701, 3.87, -12.743], [2.486, 1.352, -12.63], [1.242, 3.775, -9.842], [1.235, 1.259, -9.836], [3.8, 1.256, -9.839], [3.792, 3.781, -9.84], [0.812, 1.259, -8.828], [4.226, 1.257, -8.832], [0.812, 3.777, -8.829], [4.226, 3.778, -8.828], [3.867, 0.001, -8.02], [1.171, 2.518, -8.022], [1.171, 0.0, -8.02], [3.867, 2.516, -8.023], [2.52, 5.035, -7.212], [2.519, 2.52, -7.214], [5.038, 5.032, -7.028], [0.0, 2.52, -7.031], [2.518, 1.26, -6.289], [2.52, 3.777, -6.285], [-0.001, 1.259, -6.181], [-0.0, 3.774, -6.176], [3.762, 1.26, -5.342], [3.763, 3.778, -5.338], [1.272, 1.259, -5.343], [1.274, 3.778, -5.34], [3.761, 2.518, -4.451], [1.273, 5.037, -4.452], [3.763, 5.038, -4.451], [1.274, 2.517, -4.452], [2.518, 2.518, -3.561], [2.518, 0.0, -3.561], [0.0, 2.518, -3.561], [0.0, 0.0, -3.561], [2.518, 3.777, -2.67], [2.518, 1.259, -2.67], [0.0, 3.777, -2.67], [0.0, 1.259, -2.67], [3.777, 1.259, -1.78], [3.777, 3.777, -1.78], [1.259, 1.259, -1.78], [1.259, 3.777, -1.78], [3.777, 2.518, -0.89], [3.777, 5.036, -0.89], [1.259, 2.518, -0.89], [1.259, 5.036, -0.89], [0.0, 0.0, 0.0], [0.0, 2.518, 0.0], [2.518, 0.0, 0.0], [2.518, 2.518, 0.0], [0.0, 1.259, 0.89], [0.0, 3.777, 0.89], [2.518, 1.259, 0.89], [2.518, 3.777, 0.89], [1.259, 3.777, 1.78], [1.259, 1.259, 1.78], [3.777, 3.777, 1.78], [3.777, 1.259, 1.78], [1.259, 0.0, 2.67], [1.259, 2.518, 2.67], [3.777, 0.0, 2.67], [3.777, 2.518, 2.67], [2.518, 2.518, 3.561], [2.518, 0.0, 3.561], [5.036, 2.518, 3.561], [5.036, 0.0, 3.561], [0.009, 3.777, 4.45], [0.01, 1.259, 4.449], [2.51, 1.259, 4.45], [2.511, 3.777, 4.45], [3.777, 3.776, 5.294], [3.778, 1.259, 5.293], [1.26, 1.257, 5.392], [1.261, 3.775, 5.394], [3.775, 2.518, 6.144], [3.775, 5.035, 6.143], [1.257, 2.515, 6.322], [1.258, -0.0, 6.322], [2.606, 2.517, 7.134], [4.944, 2.515, 7.133], [2.607, -0.002, 7.133], [4.944, 0.001, 7.132], [2.964, 3.776, 7.944], [2.965, 1.257, 7.943], [4.586, 3.776, 7.941], [4.586, 1.258, 7.945], [2.542, 1.257, 8.951], [5.002, 1.257, 8.956], [5.014, 3.777, 8.955], [2.539, 3.777, 8.959], [1.243, 1.247, 11.789], [0.03, 3.765, 11.904], [2.457, 3.765, 11.904], [3.761, 1.247, 12.692], [3.761, 3.765, 14.122], [1.243, 2.502, 14.143], [1.243, -0.007, 14.143], [3.761, 1.247, 15.171], [1.243, 1.247, 16.495], [2.507, 3.765, 16.505], [5.014, 3.765, 16.505], [3.76, 1.247, 17.672], [1.243, 2.507, 18.876], [1.243, -0.013, 18.876], [3.76, 3.765, 18.876], [3.76, 1.247, 20.08], [1.243, 1.247, 21.256], [2.507, 3.764, 21.246], [5.014, 3.765, 21.247], [3.76, 1.247, 22.58], [1.243, 2.501, 23.608], [1.243, -0.008, 23.608], [3.761, 3.764, 23.629]]}}], "notes_on_the_results": {"notes": ["at hole barriers under 0.59 eV the Fermi level is inside r²SCAN's own valence band, whose holes may hold the barrier up", "the search could add or remove atoms at the chemical potentials given, as if from a reservoir, and the interface energy includes what that gained; had the two crystals been their only source, with pure elements left over, the same cells would give 2.58 J/m², or less if those elements reacted in turn"]}, "run_times": ["structure search with the learned potential PET-MAD (115 atoms): 1,408 s on 16 vCPUs (AMD EPYC).", "r²SCAN relaxation in our DFT code (115 atoms): 229 s on 16 vCPUs (AMD EPYC).", "r²SCAN single point in our DFT code (115 atoms): 287 s on 16 vCPUs (AMD EPYC)."]}